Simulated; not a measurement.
{"step": "Ti(HCl)(NH2)Cl* → Ti(NH2)Cl* + HCl*", "face": "TiN(100)", "about": "Part of a network of reactions for the thermal atomic layer deposition of TiN on itself. The slab was cut from the crystal at rev-vdW-DF2's lattice (a = 4.230 Å), and is 6.4 Å thick, with its lowest 50% of atoms held and N and Ti outermost. In rev-vdW-DF2 it had the lowest surface energy of 6 endings with the film's own formula, of 6 low-index faces that aren't polar, each in its smallest cell. In rev-vdW-DF2's tests of this slab with Cl, CO and an adatom, a finer k-mesh than the energies' moved an energy of adsorption by up to 0.03 eV (1.4%), a wider cell (where the site was the same) by 0.010 eV (0.5%), and more held layers by 0.12 eV (6.2%), where the percentages are of those energies' mean size. Its low work function can bring the program's warning of density in the vacuum, but 7.5 Å more vacuum moved the energies of NH₃, NH₂ and Br by under 0.001 eV (0.1% of their binding). Vibrations are taken on a rigid slab, so by the reduced mass the stretch of a bond to one of its N, other than H's, can be a quarter or more too low.", "method": "Plane-wave PAW DFT in our DFT code. rev-vdW-DF2 made the structures and vibrations, from starts that learned potentials proposed, and r²SCAN+rVV10, optB88-vdW and RPBE are single points on those structures. optB88-vdW is close kin to rev-vdW-DF2, so their agreement shows little, and RPBE has no dispersion, so it binds large fragments too weakly. A star marks what is adsorbed. Each fragment is alone in its cell on a clean face, where a film that grows is crowded and rough. Energies are electronic, with no zero-point energy unless they say so. The slab is Ti48N48, with its lowest 48 atoms held, in a cell of 1.07 nm² by 25 Å, with a dipole correction. Its k-mesh is 2×2 shifted for structures and 3×3 for energies, which are extrapolated from a Gaussian smearing of 0.2 eV. Each energy had a search for lower electronic states. rev-vdW-DF2's also tested for a magnet, and the other methods have spin only where it found one. Wavenumbers are with the slab held still, so by the reduced mass the stretch of a bond to one of its atoms is too low, by up to about half where that atom is much the lighter. Reactants and products are each at their lowest found, and apart, from runs that aren't among those timed here. Atoms count as bonded within 1.22 times the sum of their covalent radii plus 0.1 Å, and hollows of different stacking aren't told apart.", "search": "The learned potential PET-MAD began 36 scans and 80 guesses with the bonds half made, and refined the lowest, which it also tried at 24 other places. Another learned potential climbed from 32 copies of the lowest tops. DFT tried 3 of the lowest paths, and a lower one may exist. Moves between sites and conformers are taken to be faster than the step. One calculator jumped between all these structures, which is the likely cause of any warning on its trajectory's energy.", "known_errors": ["Against 15 barriers of small molecules on Ru, Rh, Ir and NiAl, derived from measurements (three are those of functionals that match molecular beams, one of them RPBE), the mean absolute error was 0.41 eV (46% of the mean size) in rev-vdW-DF2, 0.50 (55%) in r²SCAN+rVV10, 0.35 (39%) in optB88-vdW and 0.16 (18%) in RPBE. On average rev-vdW-DF2 put the 7 from the gas 0.56 eV (77%) too low, the 5 splittings on the surface 0.29 eV (31%) too low and the 3 recombinations 0.28 eV (22%) too high. In rev-vdW-DF2, 29 differences between them of over 0.2 eV (0.87 on average) were 58% off, and 86% had the right sign. So rev-vdW-DF2 missed our pass mark (0.2 eV and 25%, with differences under 50% off and 85% right in sign). RPBE met it. Trends between faces are barely tested. No measured case had a halogen, a precursor or a large ligand, or was on Mo or a silicide.", "In all 26 whole reactions that were checked against tabulated enthalpies (of metal halides, carbonyls and RuO₄), all four methods put the way from the gaseous precursor to the film too far uphill, by a mean 1.6 to 1.9 eV a molecule (47% to 57% of the mean size). Their spread doesn't show this error, and how it's shared among the steps is unknown.", "A random 162 steps were searched again on PET-MAD alone, about three times as hard and from another seed. In rev-vdW-DF2 its top was over 0.1 eV lower (about 14% of a typical barrier) in 24, and that much higher in 11. Only 10 of the lower ones were converged saddles that lead to the products, and those were at most 0.5 eV lower.", "As a test of the program alone, VASP made r²SCAN+rVV10 single points on the same structures for 1099 steps of smaller fragments without spin. Its barriers differed from our DFT code's by a mean 0.004 eV (0.6% of their mean size), and by at most 0.03."], "outcome": "The top is a saddle that was converged on DFT's forces, with a negative curvature along its mode. DFT relaxations from its two sides gave the structures before and after it. Those could stop at 0.05 eV/Å, so either may be a shelf and no true minimum.", "top_above_the_reactants_eV": {"rev-vdW-DF2": 0.03, "r²SCAN+rVV10": 0.05, "optB88-vdW": 0.03, "RPBE": -0.03, "range": "0.08 eV, of values near zero (0.02 eV without RPBE)"}, "rates": {"about": "By transition-state theory, at kT/h over the highest in free energy of the top and the two sides, with no tunnelling, diffusion or count of equivalent paths. Where two fragments meet, a constant is per site, and is to be multiplied by both coverages. The adsorbate's atoms vibrate harmonically on a rigid slab, with imaginary modes and those under 50 cm⁻¹ raised to that, which understates the entropy of what is loosely bound.", "°C": [200, 300, 400], "forward": {"rev-vdW-DF2_zero_point_change_to_the_top_eV": 0.0, "rev-vdW-DF2_prefactor_over_the_top_at_300_°C_per_s": "3.5e+12", "log10_rate_constant_per_s": {"rev-vdW-DF2": [12.2, 12.3, 12.3], "r²SCAN+rVV10": [12.0, 12.1, 12.2], "optB88-vdW": [12.3, 12.3, 12.4], "RPBE": [12.9, 12.8, 12.8], "range": [0.9, 0.7, 0.6], "range_without_RPBE": [0.3, 0.2, 0.2]}}}, "in_rev-vdW-DF2": {"apart": {"Ti(HCl)(NH2)Cl*": "Ti to 1 N and 4 Ti; Cl to 1 Ti; N to 1 Ti", "Ti(NH2)Cl*": "Ti to 1 N and 4 Ti; Cl to 1 Ti; N to 1 Ti"}, "along_the_path": {"before": {"eV_against_the_top_on_the_structures_mesh": -0.03, "parting_Ti1–Cl2_Å": 2.89, "bonded": "Ti to 1 N and 4 Ti; Cl to 1 Ti; N to 1 Ti"}, "top": {"eV_against_the_top_on_the_structures_mesh": 0.0, "parting_Ti1–Cl2_Å": 3.39, "bonded": "Ti to 1 N and 4 Ti; Cl to 1 Ti; N to 1 Ti"}, "after": {"eV_against_the_top_on_the_structures_mesh": -2.0, "parting_Ti1–Cl2_Å": 4.81, "bonded": "Ti to 1 N and 4 Ti; Cl to 1 Ti (×2); H to 1 Ti; N to 1 Ti"}}, "at_the_top": {"bonds_to_the_slab_Å": {"Ti1–N(s)": [1.88], "Ti1–Ti(s)": [2.9, 2.92, 2.97, 2.97], "Cl4–Ti(s)": [2.69], "N5–Ti(s)": [2.22]}, "own_bonds_Å": {"Cl2–H3": 1.31, "Ti1–Cl4": 2.36, "Ti1–N5": 2.02, "N5–H6": 1.02, "N5–H7": 1.02}, "bader_charge_e": -0.1, "bader_charges_e": {"Ti1": 1.26, "Cl2": -0.37, "H3": 0.31, "Cl4": -0.7, "N5": -1.29, "H6": 0.35, "H7": 0.35}, "work_function_eV": {"clean": 3.17, "with_it": 3.54}, "d_band_centre_of_the_bonded_atoms_when_clean_eV": 0.79, "largest_move_of_a_slab_atom_Å": 0.15, "wavenumbers_cm-1": "29i 29 41 74 100 134 138 141 280 294 304 376 404 445 548 571 605 1450 2554 3350 3438", "structure_Å": "Ti1 0.00 0.00 1.88; Cl2 -0.82 2.39 4.14; H3 -1.68 1.54 3.63; Cl4 -2.19 -0.47 2.62; N5 1.96 0.35 2.18; H6 2.22 1.24 2.62; H7 2.54 -0.39 2.59; Ti(s) -0.45 2.12 -0.08; Ti(s) 2.14 0.39 -0.03; Ti(s) -2.19 -0.48 -0.08; Ti(s) 0.41 -2.20 -0.08; N(s) -0.02 -0.04 0.00"}}, "notes": ["HCl* has no energy, as it relaxed to Cl* + H*.", "Past the top further bonds part, to give TiH(NH2)Cl* + Cl*, so the path doesn't end at the equation's products, and any backward rate follows only from detailed balance."], "doubts": ["Some of these results are doubtful; see the notes after them."], "notes_on_the_results": {"doubts": ["No minimum was found for HCl on this face, so the barrier leaves out the products. With HCl as a gas they lie 0.27 eV above the reactants in rev-vdW-DF2, and 0.23 eV above this top, so freeing it takes at least that much more."]}, "run_times": ["a search for a fragment's poses with the learned potential PET-MAD (103 atoms): 459 s on 16 vCPUs (Intel Xeon).", "a search for a step's saddles with the learned potential PET-MAD (103 atoms): 2,500 s on 16 vCPUs (Intel Xeon).", "rev-vdW-DF2 search for a saddle and its ends in our DFT code, with the learned potential PET-MAD choosing the steps, 2 runs (103 atoms): 1,629 to 1,791 s each on 16 vCPUs (Intel Xeon).", "rev-vdW-DF2 relaxation of a slab in our DFT code (96 atoms): 72 s on 16 vCPUs (Intel Xeon).", "rev-vdW-DF2 single point on a slab in our DFT code, with a search for lower electronic states, 3 runs (96 to 103 atoms): 53 to 397 s each on 16 vCPUs (AMD EPYC, Intel Xeon).", "r²SCAN+rVV10 single point on a slab in our DFT code, with a search for lower electronic states, 2 runs (96 to 103 atoms): 141 to 219 s each on 16 vCPUs (AMD EPYC).", "optB88-vdW single point on a slab in our DFT code, with a search for lower electronic states, 2 runs (96 to 103 atoms): 50 to 53 s each on 16 vCPUs (AMD EPYC).", "RPBE single point on a slab in our DFT code, with a search for lower electronic states, 2 runs (96 to 103 atoms): 117 to 125 s each on 16 vCPUs (Intel Xeon).", "searches for saddles and their ends with a learned potential, and not DFT (103 atoms): 26 s on one shared H100.", "rev-vdW-DF2 force constants of an adsorbate by finite differences in our DFT code, 2 runs (103 atoms): 302 to 1,141 s each on 16 vCPUs (AMD EPYC, Intel Xeon)."]}